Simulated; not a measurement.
{"formula": "CaTe2O5", "space_group": "P2_1/c", "property": "point defect", "of": {"defect": "N on O's site", "site": ["O", "4e", 0.2043, 0.522, 0.8453]}, "method": {"name": "HSE06 supercell at one k-point, with the atoms held where r²SCAN left them after a search in PBEsol, and corrected for its size", "program": "VASP 6.6.1, with our DFT code for the band gap and the permittivities, and pydefect 0.10.1 for the correction"}, "notes": ["Only the nearest neighbours are listed, so longer bonds may be left out.", "The remaining notes are on the crystal's structure and ground state.", "The gap in r²SCAN is typically 20 to 30% too narrow, by our tests."], "caution": "Some of these results are doubtful; see the notes after them.", "structure": {"cell": {"a": 9.469, "b": 5.735, "c": 11.093, "beta": 114.76}, "sites": [["Ca", "4e", 0.0221, 0.2012, 0.1396], ["Te", "4e", 0.2612, 0.6809, 0.2215], ["Te", "4e", 0.3492, 0.143, 0.4901], ["O", "4e", 0.1171, 0.6428, 0.5866], ["O", "4e", 0.1391, 0.511, 0.2855], ["O", "4e", 0.2043, 0.522, 0.8453], ["O", "4e", 0.2253, 0.0883, 0.5977], ["O", "4e", 0.4779, 0.6066, 0.0909]], "relaxed_in": "r²SCAN", "starting_structure": "a measured one from the Crystallography Open Database"}, "values": {"host_band_gap_eV": 4.72, "stable_charges": [3, 2, 1, -1], "further_charges_may_be_stable": true, "transition_levels": [{"charges": "+3/+2", "above_valence_band_eV": 0.2, "below_conduction_band_eV": 4.51}, {"charges": "+2/+1", "above_valence_band_eV": 1.09, "below_conduction_band_eV": 3.63}, {"charges": "+1/-1", "above_valence_band_eV": 1.55, "below_conduction_band_eV": 3.16}]}, "ground_state": {"method": "r²SCAN", "program": "our DFT code", "energy_above_hull_meV_per_atom": 0, "magnetic_order": "none"}, "notes_on_the_results": {"notes": ["Charges from +3 to −1 were calculated, in a supercell of 64 atoms whose images lie 11.1 Å apart. There, at one mean-value k-point, away from Γ, VASP relaxed 19 defect structures with PBEsol, and then, with r²SCAN, the best at each charge that the defect held. A relaxation stops, often at its first step in the second functional, once it is predicted to gain under 4 meV more in the first or 8 meV in the second, and that gain is counted. One that runs out of steps may have up to 50 meV left. The size correction (after Kumagai and Oba) uses a static permittivity of 8.5 to 19.4 by axis. Of three sites it is on the one that is lowest at a charge of −1, by 0.10 and 0.99 eV in PBEsol. Its other charges were started only there, and on another site its levels may differ. Of the five sites that O has, only three were calculated.", "VASP then ran HSE06 on five of the defect's structures and on the perfect cell, with the atoms held. Those are the states that were stable in r²SCAN or might become so, and the hybrid hasn't tested any other charge. The valence-band top is the perfect cell's highest level, moved by r²SCAN's step from its k-point to the true top, and the gap of 4.7 eV is HSE06's by our DFT code. These values leave out spin–orbit coupling, which hardly changes the ground state's gap.", "As the Fermi level rises through the gap, the defect's charge goes from +3 to +2, then +1, then −1. (+3/+2) lies 0.20 eV above the valence-band top and 4.51 eV below the conduction-band bottom. (+2/+1) lies 1.09 eV above the valence-band top and 3.63 eV below the conduction-band bottom. (+1/−1) lies 1.55 eV above the valence-band top and 3.16 eV below the conduction-band bottom. It takes more than one electron at once, but there the charge 0 lies 0.03 eV higher, so near that a negative U isn't shown.", "Counting from the valence-band top, the study from r²SCAN's energies, in the same gap, has (+3/+2) at 0.38 eV; (+2/+1) at 1.12 eV; (+1/0) at 1.35 eV; (0/−1) at 1.53 eV.", "At a charge of −1, it has 2 Te at 1.91 to 2.06 Å and 2 Ca at 2.56 to 2.62 Å, where O had 2 Te at 1.87 to 2.39 Å and 2 Ca at 2.55 to 2.73 Å. At a charge of +1, it has 1 O at 1.53 Å and 2 Te at 2.02 to 2.24 Å, where O had 2 Te at 1.87 to 2.39 Å and 1 Ca at 2.55 Å (of which 1 Ca is now 3.11 Å away), and one O atom has moved 1.3 Å towards the defect's site. At a charge of +2, with one unpaired electron and 67% of the atoms' spin on one N, it has 1 O at 1.34 Å, where O had 2 Te at 1.87 to 2.39 Å and 1 Ca at 2.55 Å (of which 1 Ca is now 3.08 Å away and 2 Te are now 2.11 to 2.79 Å away), and one O atom has moved 1.7 Å towards the defect's site. At a charge of +3, it has 1 O at 1.23 Å, where O had 2 Te at 1.87 to 2.39 Å and 1 Ca at 2.55 Å (of which 1 Ca is now 3.14 Å away and 2 Te are now 2.23 to 3.06 Å away), and one O atom has moved 1.8 Å towards the defect's site.", "At a charge of +3, HSE06 leaves a force of 1.6 eV/Å, net of any in the perfect cell, on an atom, so that state might gain up to some tenths of an eV by relaxing.", "At a charge of +3 at least one starting structure didn't settle, or rearranged the whole cell, and is left out. That near the valence-band top, and at so high a charge, (+3/+2) may not lie in the gap at all, given the error of the correction for the cell's size.", "In the study in r²SCAN, the last hole at a charge of +3 is bound hardly more deeply, if at all, than one that traps itself in the perfect crystal, which gains 0.78 eV with its self-interaction avoided. So it may belong or pass to the host, and that charge may not be stable. HSE06 often makes so wide a gap too narrow, by a few tenths of an eV or, in the widest, by over 2 eV, so levels may lie further from one edge or both than is given, and one just inside the true gap may be missed."], "on_the_method": {"known_error": "Only two deep acceptors' levels were checked, which were 0.06 and 0.13 eV deeper than measured."}}, "run_times": {"this_property": ["Our DFT code, r²SCAN single point (32 atoms, 16 k-points): 23 s on 4 vCPUs (Intel Xeon 6975P-C).", "Our DFT code, HSE06 single point with band energies (32 atoms, 12 k-points, bands at 1 k-point): 3.1 min on 16 vCPUs (AMD EPYC).", "Our DFT code, r²SCAN single point with band energies (32 atoms, 45 k-points, bands at 4 k-points): 37 s on 16 vCPUs (Intel Xeon).", "Our DFT code, r²SCAN DFPT Γ-point phonons, permittivity and Born charges with their ground state (32 atoms, 16 k-points, further k-points of its own for the field's response): 2.4 min on 16 vCPUs (Intel Xeon).", "pydefect, finite-size charge corrections, 24 runs: 2 to 3 s each on 4 vCPUs, summing to 55 s.", "Its runs, timed or not, include those on the perfect crystal, and the semilocal search for the defect's structures."]}}